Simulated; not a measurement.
{"formula": "Cs2IrOCl5", "space_group": "Cmcm", "property": "dielectric response", "method": {"name": "r²SCAN+rVV10 finite displacements for the vibrations and the Born charges, by forces and Berry phases, and HSE06 perturbation theory for the electronic permittivity, at 0 K, in its magnetic order and averaged over that order's domains", "program": "dft", "known_error": "In our tests of this method on magnetic insulators in which HSE06 gave a value, most of them with a U, the electronic permittivity was typically 5% from the measured one (12 crystals, whose mean errors reached 10%), and the static one typically 7% (15, many measured at room temperature, whose mean errors reached 21%), but no tested crystal had a moment on a 4d or 5d metal."}, "notes": ["Perturbation theory here doesn't take r²SCAN with spin, so the electronic permittivity is HSE06's, on the same structure.", "The indices and the reflectance, at normal incidence, hold well below the gap and above the vibrations, and the polarisability is by Clausius and Mossotti's relation. A single permittivity is a mean over directions, and the single index and the reflectance follow from the mean electronic permittivity. The principal indices are listed lowest first, and the birefringence is their spread.", "Tensors have x along a and y in the plane of a and b, and a Born tensor is that of the atom at its site's listed position, with a row for each direction of the field. An element's sites are numbered in the structure's order.", "The listed frequencies are harmonic, at Γ and transverse, with each degenerate set given once. Stability away from Γ wasn't calculated.", "The values leave out spin–orbit coupling.", "The remaining notes are on the crystal's structure and ground state.", "Without a U, the gap in r²SCAN+rVV10 of a compound with moments on an open d shell can be several times too narrow.", "The magnetic orders were compared without spin–orbit coupling, which is strong on Ir, and can change which is lowest.", "r²SCAN+rVV10 can choose the wrong magnetic order, or give one to a crystal that really has none."], "caution": "The crystal's structure or ground state is in some doubt; see the notes after the results.", "values": {"static_permittivity": 6.01, "electronic_permittivity": 3.16, "ionic_permittivity": 2.86, "refractive_index": 1.78, "principal_refractive_indices": [1.755, 1.775, 1.801], "birefringence": 0.047, "reflectance_below_the_gap": 0.078, "electronic_polarisability_Å3_per_formula_unit": 24.6, "static_permittivity_tensor": [[6.72, 0, 0], [0, 5.09, 0], [0, 0, 6.23]], "electronic_permittivity_tensor": [[3.24, 0, 0], [0, 3.08, 0], [0, 0, 3.15]], "born_charges_e": [{"site": "Cs1", "mean": 1.47, "tensor": [[1.58, 0, 0], [0, 1.49, 0], [0, 0, 1.34]]}, {"site": "Cs2", "mean": 1.35, "tensor": [[1.35, 0, 0], [0, 1.35, 0], [0, 0, 1.37]]}, {"site": "Ir", "mean": 2.49, "tensor": [[2.74, 0, 0], [0, 2.12, 0], [0, 0, 2.61]]}, {"site": "O", "mean": -0.69, "tensor": [[-0.52, 0, 0], [0, -1.09, 0], [0, 0, -0.46]]}, {"site": "Cl1", "mean": -1.11, "tensor": [[-0.74, 0, 0], [0, -2.02, 0], [0, 0, -0.57]]}, {"site": "Cl2", "mean": -0.88, "tensor": [[-1.1, -0.1, 0.68], [-0.09, -0.46, 0.02], [0.62, 0.04, -1.07]]}], "infrared_active_frequencies_cm-1": [46, 50, 59, 62, 65, 77, 80, 97, 145, 161, 166, 179, 180, 181, 235, 243, 273, 301, 308, 331, 819], "permittivity_that_each_adds": [0.65, 0.41, 0.31, 0.08, 0.24, 0.13, 0.27, 0.23, 0.0, 0.0, 0.0, 0.01, 0.02, 0.05, 0.04, 0.04, 0.1, 0.14, 0.12, 0.01, 0.01], "other_optical_frequencies_cm-1": [24, 35, 44, 45, 51, 53, 65, 71, 76, 81, 82, 84, 85, 144, 146, 153, 160, 165, 178, 180, 183, 231, 250, 265, 300, 307, 307, 310, 333, 819], "highest_polar_longitudinal_frequency_cm-1": 822}, "structure": {"cell": {"a": 7.086, "b": 16.304, "c": 8.526}, "sites": [["Cs", "4c", 0, 0.0316, 0.25], ["Cs", "4c", 0, 0.7255, 0.25], ["Ir", "4c", 0, 0.3896, 0.25], ["O", "4c", 0, 0.4987, 0.25], ["Cl", "4c", 0, 0.2419, 0.25], ["Cl", "16h", 0.2351, 0.3832, 0.0554]], "relaxed_in": "r²SCAN+rVV10", "starting_structure": "a calculated one from the Materials Project"}, "ground_state": {"method": "r²SCAN+rVV10", "program": "dft", "energy_above_hull_meV_per_atom": 34, "magnetic_order": "antiferromagnetic"}, "notes_on_the_results": {"notes": ["Of the 2.86 that the ions add to the mean permittivity, 0.65 comes from the vibration at 46 cm⁻¹ (kinetic energy 59% Cs and 23% Cl), 0.41 from that at 50 cm⁻¹ (78% Cs and 18% Cl) and 0.31 from that at 59 cm⁻¹ (50% Cl and 47% Cs). The polar vibrations' mean frequency, weighted by what each adds and taken over inverse squares, is 62 cm⁻¹.", "The lowest optical vibration's kinetic energy is 58% Cs and 38% Cl, and the highest one's 93% O.", "The structure's symmetry forbids piezoelectricity.", "For comparison, the crystal was relaxed again and calculated wholly in PBEsol, with a U of 2.5 eV on Ir, without dispersion forces. Its volume there is 1.2% larger. Its gap on the k-mesh is then 1.43 eV. That gives a mean electronic permittivity of 3.49 and a static one of 8.27, with the lowest vibration at 23 cm⁻¹. That relaxation, and any run in PBEsol with phonons or Berry phases, count in this record's times, but not in its values.", "The remaining notes are on the crystal's structure and ground state.", "By the formula's charges, its Ir has four 5d electrons, and in an octahedron spin–orbit coupling usually leaves such an ion with no moment (J = 0). So the real crystal may well have no moments on Ir, and no order of them. In our tests K₂OsBr₆ and Ba₂YIrO₆ kept their moments even with the coupling, though both are really non-magnetic (Warzanowski et al., doi:10.1103/PhysRevB.108.125120, 2023; and Hammerath et al., arXiv:1707.06027, 2017)."]}, "run_times": {"this_property": ["r²SCAN+rVV10 finite-difference Γ-point phonons with their ground state (36 atoms, 18 k-points, spin-polarised): 21 min on 16 vCPUs (Intel Xeon).", "r²SCAN+rVV10 single point with Berry-phase polarisation, 33 runs (36 atoms, 48 k-points, spin-polarised): 41 s to 2.7 min each on 16 vCPUs, summing to 56 min.", "HSE06 single point (36 atoms, 6 k-points, spin-polarised): 65 s on 16 vCPUs (Intel Xeon).", "HSE06 DFPT permittivity and Born charges with their ground state (36 atoms, 6 k-points, further k-points of its own for the field's response, spin-polarised): 16 min on 32 vCPUs (Intel Xeon).", "PBEsol+U single point, 3 runs (36 atoms, spin-polarised): from 12 s (12 k-points) to 30 s (48 k-points) on 16 vCPUs (AMD EPYC), summing to 55 s.", "PBEsol+U search for the lowest filling of the orbitals (36 atoms, 4 k-points, spin-polarised, light settings): 19 s on 4 vCPUs (AMD EPYC).", "PBEsol+U relaxation (36 atoms, 12 k-points, spin-polarised, 5 steps): 28 s on 16 vCPUs (AMD EPYC).", "PBEsol+U single point with band energies, 2 runs (36 atoms, 48 k-points, spin-polarised): 83 s (bands at 50 k-points) and 92 s (bands at 47 k-points) on 16 vCPUs (AMD EPYC).", "PBEsol+U DFPT Γ-point phonons, permittivity and Born charges with their ground state (36 atoms, 24 k-points, further k-points of its own for the field's response, spin-polarised): 15 min on 16 vCPUs (Intel Xeon).", "Together these used 34 vCPU-hours."]}}